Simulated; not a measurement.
{"formula": "MgCrF6", "space_group": "P312", "property": "electric field gradients and quadrupole couplings", "method": {"name": "r²SCAN+U (U = 1 eV on Cr)", "program": "dft", "known_error": "In our tests on 74 crystals, none a known magnet or with a U, 83 quadrupole couplings lay typically 10% from the measured ones, but small ones can be far off, and in four salts with nearly degenerate d orbitals Fe's Mössbauer splittings were mostly 1.6 to 3 times too large."}, "notes": ["The gradients are for atoms at rest. Vzz is the tensor's principal value of largest size. A coupling is the size of eQVzz/h, for the isotope's tabulated quadrupole moment Q (Stone, IAEA, INDC(NDS)-0833, 2021).", "The gradients are those of the magnetic state, whose order, uneven filling of the orbitals or slight distortion can give a site a gradient or an asymmetry that the structure's symmetry forbids. Where it makes a site's atoms differ, the largest is given. An NQR line leaves out the hyperfine field of that order, which would split it.", "The remaining notes are on the crystal's structure and ground state.", "In our tests on five chlorides and bromides, the gap in r²SCAN with a U was up to 1.5 eV too narrow. We have tested no fluoride, whose gap may be several eV too narrow.", "r²SCAN+U can choose the wrong magnetic order, or give one to a crystal that really has none."], "caution": "The crystal's structure or ground state is in some doubt; see the notes after the results.", "values": {"sites": {"Mg": {"Vzz_1e21_V_per_m2": -0.33, "asymmetry": 0.0, "Vzz_axis": "along c", "isotope": "25Mg", "quadrupole_coupling_size_MHz": 1.57, "highest_NQR_line_MHz": 0.47}, "Cr": {"Vzz_1e21_V_per_m2": 10.3, "asymmetry": 0.0, "isotope": "53Cr", "quadrupole_coupling_size_MHz": 37.4, "highest_NQR_line_MHz": 18.7}, "F": {"Vzz_1e21_V_per_m2": 11.1, "asymmetry": 0.22}}}, "structure": {"cell": {"a": 4.783, "c": 4.504}, "sites": [["Mg", "1a", 0, 0, 0], ["Cr", "1d", "1/3", "2/3", 0.5], ["F", "6l", 0.0294, 0.352, 0.2614]], "relaxed_in": "r²SCAN+U (U = 1 eV on Cr)", "starting_structure": "a calculated one from the Alexandria database"}, "ground_state": {"method": "r²SCAN+U", "program": "dft", "energy_above_hull_meV_per_atom": 21, "magnetic_order": "antiferromagnetic", "kind_of_order_is_decided_in_this_method": false}, "notes_on_the_results": {"notes": ["The remaining notes are on the crystal's structure and ground state.", "The crystal lies 21 meV per atom above another structure of this formula, a measured one (COD 1525281) in space group R-3.", "The magnetic order is undecided, since the lowest states are too close to rank with confidence.", "The gap depends on the order: in r²SCAN+U and on the same k-points, another state, with a net moment of 2.0 μB per formula unit, has a gap that is 0.18 eV narrower.", "The electrons with a U may settle in several states, and this is the lowest that a search found in this cell."]}, "run_times": {"this_property": ["r²SCAN+U single point with electric field gradients (16 atoms, 256 k-points, spin-polarised): 12 s on 16 vCPUs (AMD EPYC)."]}}